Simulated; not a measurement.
{"formula": "AgAl5", "space_group": "Pmmm", "property": "Bader charges", "method": {"name": "r²SCAN, with Bader's analysis of the density", "program": "our DFT code", "known_error": "In our tests on over 100 crystals, our DFT code's and VASP's mean charges of an element differed by 0.01 e in the median, and by about 0.3 e at most, in perchlorates, where our DFT code's match a calculation with all the electrons."}, "notes": ["Sites are numbered by element in the order of the structure's list, and are given only where an element's atoms differ by 0.05 e or more.", "A Bader charge is not an oxidation state: in a salt it's usually smaller, and in an alloy it also counts how the atoms share the space.", "Our own script averages the atoms' charges, and gives any maximum of the density on a bond between two like atoms of a non-metal or metalloid to those atoms.", "Electrons between the atoms, as in an electride, count as an atom's unless the density has a maximum there."], "caution": "The crystal's structure or ground state is in some doubt; see the notes after the results.", "structure": {"cell": {"a": 2.852, "b": 4.025, "c": 8.48}, "sites": [["Ag", "1a", 0, 0, 0], ["Al", "1h", 0.5, 0.5, 0.5], ["Al", "2q", 0, 0, 0.3355], ["Al", "2t", 0.5, 0.5, 0.1701]], "relaxed_in": "r²SCAN", "starting_structure": "a calculated one from the Alexandria database"}, "values": {"mean_charges_e": {"Ag": -0.9, "Al": 0.18}, "charges_of_unlike_sites_e": {"Al1": 0.14, "Al2": 0.09, "Al3": 0.29}, "mean_basin_volumes_Å3": {"Ag": 20.7, "Al": 15.3}}, "ground_state": {"method": "r²SCAN", "program": "our DFT code", "energy_above_hull_meV_per_atom": 40, "magnetic_order": "none"}, "notes_on_the_results": {"notes": ["The remaining notes are on the crystal's structure and ground state.", "Another structure of this formula, one from Alexandria in space group P-3m1, lies 24 meV per atom below the crystal."]}, "run_times": {"this_property": ["Our DFT code, r²SCAN single point with Bader charges (6 atoms, 900 k-points): 17 s on 4 vCPUs (Intel Xeon)."]}}